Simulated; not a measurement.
{"formula": "Pd5PtCu6", "space_group": "C2/m", "property": "relaxed structure and formation energy", "method": {"name": "r²SCAN", "program": "dft", "known_error": "On alloys and other crystals with few anions or none in our tests, it missed measured formation enthalpies by 0.05 eV per atom and volumes by 1.5% on average. Its competing phases and elements may have used any of our builds. Put on one zero, their energies agreed within 0.13 meV per atom in nine of ten, but about one magnetic run in fifty ended in another state."}, "notes": ["A learned potential took the relaxation's first steps, and DFT finished it. No distortion of lower symmetry was looked for, except any that an order of spins or orbitals brings, so the crystal may be unstable against one.", "The values with spin–orbit coupling rest on a further run, with no atom moved. All the others leave it out.", "The hull is built from a list of measured and predicted phases of these elements, in the same method. Most of those were relaxed by a learned potential and then loosely by DFT, which in a few left the potential's cell as it was.", "In our tests the cohesive energies of 22 transition metals missed by 0.4 eV per atom on average, and a compound carries its elements' errors in proportion.", "The states at the Fermi level are averaged over about 0.1 eV.", "A label such as Pd1 counts that element's sites, in the structure's order.", "The formation energy is relative to fcc Pd (ferromagnetic in r²SCAN, unlike the real metal; the moments lower that metal by about 10 meV per Pd atom), fcc Pt and fcc Cu."], "structure": {"cell": {"a": 4.691, "b": 8.125, "c": 8.586, "beta": 100.53}, "sites": [["Pd", "2a", 0, 0, 0], ["Pd", "4g", 0, 0.3331, 0], ["Pd", "4h", 0, 0.1667, 0.5], ["Pt", "2d", 0, 0.5, 0.5], ["Cu", "4i", 0.2527, 0, 0.7506], ["Cu", "8j", 0.2493, 0.3344, 0.7506]], "relaxed_in": "r²SCAN", "before_relaxation": {"source": "a calculated one from the Alexandria database", "space_group": "C2/m", "cell": {"a": 4.738, "b": 8.206, "c": 8.725, "beta": 100.44}, "sites": [["Pd", "2a", 0, 0, 0], ["Pd", "4g", 0, 0.3331, 0], ["Pd", "4h", 0, 0.1667, 0.5], ["Pt", "2d", 0, 0.5, 0.5], ["Cu", "4i", 0.2524, 0, 0.7504], ["Cu", "8j", 0.2488, 0.3344, 0.7504]]}}, "values": {"formation_energy_eV_per_atom": -0.1, "energy_above_hull_meV_per_atom": 33, "cohesive_energy_eV_per_atom": 4.23, "band_gap_eV": 0.0, "states_at_fermi_level_per_eV_per_atom": 0.43, "unenhanced_sommerfeld_coefficient_mJ_per_K2_per_mol_of_atoms": 1.01, "density_g_per_cm3": 11.44, "volume_Å3_per_atom": 13.41, "magnetic_order": "none", "formation_energy_with_spin_orbit_eV_per_atom": -0.099, "band_gap_with_spin_orbit_eV": 0.0, "states_at_fermi_level_with_spin_orbit_per_eV_per_atom": 0.43, "dimensions_of_bonding": 3, "is_polar": false, "nearest_neighbours_Å": {"Pd–Cu": 2.62, "Pt–Cu": 2.62}, "neighbours": {"Pd1": "6 Cu (4 at 2.62 and 2 at 2.63 Å) and 6 Pd at 2.71 Å [cuboctahedron]", "Pd2": "6 Cu (4 at 2.62 and 2 at 2.63 Å) and 6 Pd at 2.71 Å [cuboctahedron]", "Pd3": "6 Cu at 2.63 Å, 3 Pd at 2.71 Å and 3 Pt at 2.71 Å [cuboctahedron]", "Pt": "6 Cu at 2.62 Å and 6 Pd at 2.71 Å [cuboctahedron]", "Cu1": "5 Pd (2 at 2.62 and 3 at 2.63 Å), 1 Pt at 2.62 Å and 6 Cu (2 at 2.69 and 4 at 2.72 Å) [cuboctahedron]", "Cu2": "5 Pd (2 at 2.62 and 3 at 2.63 Å), 1 Pt at 2.62 Å and 6 Cu (2 at 2.69 and 4 at 2.72 Å) [cuboctahedron]"}, "lowest_mixture_of_other_formulas": [{"formula": "PdCu", "space_group": "Pm-3m", "share_of_atoms": 0.833, "formation_energy_eV_per_atom": -0.124, "structure_is_from": "the Materials Project"}, {"formula": "PtCu", "space_group": "R-3m", "share_of_atoms": 0.167, "formation_energy_eV_per_atom": -0.184, "structure_is_from": "the Materials Project"}], "energy_above_that_mixture_meV_per_atom": 33}, "notes_on_the_results": {"notes": ["Another structure of this formula, one from Alexandria in space group Cmmm, lies 28 meV per atom below the crystal. That structure has a formation energy of −0.128 eV per atom and 13.3 Å³ per atom, and is listed with 12 atoms in its primitive cell. On its own mesh of k-points, that structure's gap is zero in r²SCAN.", "No lower state came from starting with parallel or opposed spins."]}, "run_times": {"relaxation_and_ground_state": ["The learned potential PET-MAD, first guess at the structure, which DFT may not use (12 atoms): 16 s on 4 vCPUs (AMD EPYC).", "r²SCAN single point, 5 runs (12 atoms): from 19 s (216 k-points, light settings) to 32 s (256 k-points, light settings) on 4 vCPUs (Intel Xeon), summing to 2.2 min.", "r²SCAN single point, 9 runs: from 13 s (12 atoms, 216 k-points, spin-polarised, light settings) to 78 s (24 atoms, 128 k-points, spin-polarised, light settings) on 16 vCPUs, summing to 4.9 min.", "r²SCAN relaxation, 2 runs (12 atoms): 9 s (256 k-points, 6 steps) and 36 s (540 k-points, 4 steps) on 16 vCPUs.", "r²SCAN single point with band energies (12 atoms, 300 k-points, bands at 401 k-points): 50 s on 16 vCPUs (Intel Xeon).", "r²SCAN single point with density of states (12 atoms, 147 k-points, 1,176-point k-mesh for the density of states): 24 s on 16 vCPUs (Intel Xeon).", "r²SCAN+SOC single point with density of states (12 atoms, 147 k-points, 1,176-point k-mesh for the density of states): 91 s on 16 vCPUs (Intel Xeon).", "Together these used 2.4 vCPU-hours."]}}